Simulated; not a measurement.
{"formula": "Rb6AuBr5", "space_group": "C2/m", "property": "spin–orbit splittings at the band edges", "method": {"name": "r²SCAN with spin–orbit coupling", "program": "dft", "known_error": "In our tests on 11 semiconductors with no atom heavier than tellurium, r²SCAN's split-off energies were typically 5% under the measured ones (in Carrier and Wei, arXiv:cond-mat/0403409), while its gaps are usually too narrow, and its spin splittings have had only one test against measurement (Sakano et al., arXiv:1205.3005)."}, "notes": ["The bands, and so the gap, were made self-consistent with spin–orbit coupling, with no atom moved.", "The crystal has an inversion, which with time reversal keeps every level twofold, so no band's spins are split.", "Coordinates of k are in the reciprocal axes of the conventional cell.", "The remaining notes are on the crystal's structure and ground state.", "In our tests on compounds of Rh, Ir, Pd, Pt or Au with oxygen or a halogen, the gap in r²SCAN+rVV10 was typically 30 to 50% narrower than HSE06's, which may itself be too wide.", "With spin–orbit coupling a gap in r²SCAN+rVV10 is usually too narrow, so it needn't be nearer the real one than the gap without."], "structure": {"cell": {"a": 8.389, "b": 14.529, "c": 8.388, "beta": 109.47}, "sites": [["Rb", "4i", 0.2512, 0, 0.7492], ["Rb", "8j", 0.249, 0.3326, 0.7493], ["Au", "2a", 0, 0, 0], ["Br", "2d", 0, 0.5, 0.5], ["Br", "4g", 0, 0.3333, 0], ["Br", "4h", 0, 0.1662, 0.5]], "relaxed_in": "r²SCAN+rVV10", "starting_structure": "a calculated one from the Alexandria database"}, "values": {"r²SCAN_gap_without_the_coupling_eV": 4.27, "r²SCAN_gap_with_the_coupling_eV": 4.16, "valence_top_at": "near k = (0.58, 0, 0.17)", "conduction_bottom_at": "zone-boundary point k = (0, 0, 0.5)", "valence_spin_splitting_meV": 0, "valence_spin_splitting_coefficient_α_eV_Å": 0, "conduction_spin_splitting_meV": 0, "conduction_spin_splitting_coefficient_α_eV_Å": 0}, "ground_state": {"method": "r²SCAN+rVV10", "program": "dft", "energy_above_hull_meV_per_atom": 23, "magnetic_order": "none"}, "notes_on_the_results": {"notes": ["Without the coupling, the conduction edge at the zone-boundary point k = (0, 0, 0.5) has three levels within 544 meV. With it, the second pair of levels there lies 466 meV higher than the first, and the third 748 meV higher. The closest fit to one threefold level has a split-off energy of 422 meV. That doesn't count as a value, since levels so far apart may be unrelated, and fit by chance.", "Without the coupling, the valence edge isn't a threefold level that lies clear of the other bands, so it gets no split-off energy."]}, "run_times": {"this_property": ["r²SCAN single point (12 atoms, 3×3×3 k-mesh): 18 s on 4 vCPUs (Intel Xeon).", "r²SCAN single point (12 atoms, 100 k-points): 4 s on 16 vCPUs (AMD EPYC).", "r²SCAN single point with band energies, 2 runs (12 atoms, 3×3×3 k-mesh): 17 s (bands at 76 k-points) and 20 s (bands at 51 k-points) on 16 vCPUs (Intel Xeon).", "r²SCAN single point with band energies (12 atoms, 3×3×3 k-mesh, bands at 17 k-points): 15 s on 4 vCPUs (Intel Xeon).", "r²SCAN+SOC single point with band energies (12 atoms, 3×3×3 k-mesh, with a search for the band edges over many further k-points): 7 s on 16 vCPUs (AMD EPYC).", "Together these used 15 vCPU-minutes."]}}